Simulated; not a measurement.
{"formula": "HfPtSn", "space_group": "F-43m", "property": "relaxed structure and formation energy", "method": {"name": "r²SCAN", "program": "dft", "known_error": "On alloys and other crystals with few anions or none in our tests, it missed measured formation enthalpies by 0.05 eV per atom and volumes by 1.5% on average. Its competing phases and elements may have used one too. Put on one zero, their energies agreed within 0.13 meV per atom in nine of ten, but about one magnetic run in fifty ended in another state."}, "notes": ["A learned potential took the relaxation's first steps, and DFT finished it. No distortion of lower symmetry was looked for, except any that an order of spins or orbitals brings, so the crystal may be unstable against one.", "The values with spin–orbit coupling rest on a further run, with no atom moved. All the others leave it out.", "The hull is built from a list of measured and predicted phases of these elements, in the same method. Most of those were relaxed by a learned potential and then loosely by DFT, which in a few left the potential's cell as it was.", "In our tests the cohesive energies of 22 transition metals missed by 0.4 eV per atom on average, and a compound carries its elements' errors in proportion.", "The formation energy is relative to hcp Hf, fcc Pt and grey Sn.", "In an intermetallic compound, boride, carbide or silicide of a transition metal, the gap in r²SCAN can be too wide as well as too narrow.", "With spin–orbit coupling a gap in r²SCAN is usually too narrow, so it needn't be nearer the real one than the gap without."], "values": {"formation_energy_eV_per_atom": -1.085, "energy_above_hull_meV_per_atom": 0, "cohesive_energy_eV_per_atom": 6.19, "band_gap_eV": 1.05, "gap_is_direct": false, "least_direct_gap_eV": 2.18, "density_g_per_cm3": 12.81, "volume_Å3_per_atom": 21.28, "magnetic_order": "none", "formation_energy_with_spin_orbit_eV_per_atom": -1.087, "band_gap_with_spin_orbit_eV": 0.94, "least_direct_gap_with_spin_orbit_eV": 2.22, "dimensions_of_bonding": 3, "is_polar": false, "nearest_neighbours_Å": {"Hf–Pt": 2.75, "Pt–Sn": 2.75}, "neighbours": {"Hf": "4 Pt at 2.75 Å and 6 Sn at 3.17 Å", "Pt": "4 Hf at 2.75 Å and 4 Sn at 2.75 Å", "Sn": "4 Pt at 2.75 Å and 6 Hf at 3.17 Å"}, "lowest_mixture_of_other_formulas": [{"formula": "Hf2Pt2Sn", "space_group": "P4_2/mnm", "share_of_atoms": 0.833, "formation_energy_eV_per_atom": -1.025, "structure_is_by_analogy": true}, {"formula": "Sn", "share_of_atoms": 0.167}], "energy_above_that_mixture_meV_per_atom": -231}, "measured": ["Measured: volume 20.94 Å³/atom (diffraction)."], "structure": {"cell": {"a": 6.344}, "sites": [["Hf", "4a", 0, 0, 0], ["Pt", "4c", 0.25, 0.25, 0.25], ["Sn", "4b", 0.5, 0.5, 0.5]], "relaxed_in": "r²SCAN", "before_relaxation": {"source": "a calculated one from the Open Quantum Materials Database", "space_group": "F-43m", "cell": {"a": 6.37}, "sites": [["Hf", "4a", 0, 0, 0], ["Pt", "4c", 0.25, 0.25, 0.25], ["Sn", "4b", 0.5, 0.5, 0.5]]}}, "notes_on_the_results": {"notes": ["Another structure of this formula, one built by analogy with a form of HfPtGe, in space group Pnma, lies 317 meV per atom above the crystal.", "The relaxed crystal is itself among the listed phases, one from OQMD.", "No moments survive from a start with parallel spins.", "The band gap is indirect, from Γ to X. The least direct gap lies at X."]}, "run_times": {"relaxation_and_ground_state": ["The learned potential PET-MAD, first guess at the structure, which DFT may not use (3 atoms): 14 s on 4 vCPUs (AMD EPYC).", "r²SCAN single point, 3 runs (3 atoms): from 4 s (5×5×5 k-mesh) to 5 s (9×9×9 k-mesh) on 4 vCPUs (AMD EPYC), summing to 14 s.", "r²SCAN relaxation (3 atoms, 5×5×5 k-mesh, 3 steps): 5 s on 4 vCPUs (AMD EPYC).", "r²SCAN single point with band energies, 3 runs (3 atoms, 5×5×5 k-mesh): from 4 s (bands at 12 k-points) to 5 s (bands at 48 k-points) on 4 vCPUs (AMD EPYC), summing to 13 s.", "r²SCAN+SOC single point with band energies, 2 runs (3 atoms, 5×5×5 k-mesh): 5 s (with a search for the band edges over many further k-points) and 6 s (bands at 9 k-points) on 4 vCPUs (AMD EPYC).", "Together these used 3.8 vCPU-minutes."]}}